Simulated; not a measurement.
{"formula": "Ag7NbS6", "space_group": "Pc", "property": "orbital make-up of the electronic states", "method": {"name": "r²SCAN, with Löwdin's projections of the states", "program": "our DFT code", "known_error": "In our tests on 61 crystals, our DFT code and VASP agreed within 0.05 eV on a centre and 1 point on a share nine times in ten, but another choice of orbitals often changes a share by 10 to 60% of itself, and typically moves a centre by 0.1 eV, or by 0.3 for an early metal's d and 0.7 for a metal's p."}, "notes": ["Our DFT code projects the states on free atoms' orbitals, made orthogonal by Löwdin's method, and our own script averages over energy, so counts and shares are approximate.", "A shell's centre is the mean energy of the middle 80% of its filled states, over all its element's atoms, and its marks are the means around their 10% and 90% points. Its count includes its share of the bonds, so a formally empty shell has one too.", "Energies are from the valence-band top, and states are counted down to −12 eV, or −17 for Nb 4d and S 3p. A shell may have gaps between its marks, so its centre is a mean and needn't be a level. Weight in a distant band can pull a mark far out, and the centre too.", "The shares of the highest filled and the lowest empty state are means over any states that are degenerate with them. Those within 0.3 eV can differ, since a flatter band nearby can outweigh that state.", "The remaining notes are on the crystal's structure and ground state.", "r²SCAN puts Cu's and Ag's filled d levels too high, so such a compound's gap is typically 0.6 to 1.1 eV too narrow, and can close."], "caution": "Some of these results are doubtful; see the notes after them.", "values": {"filled_shells": {"Ag 4d": {"electrons_per_atom": 9.8, "centre_eV": -3.49, "lower_mark_eV": -4.8, "upper_mark_eV": -1.9}, "Nb 4d": {"electrons_per_atom": 4.0, "centre_eV": null, "lower_mark_eV": null, "upper_mark_eV": -1.7}, "S 3p": {"electrons_per_atom": 4.7, "centre_eV": -2.84, "lower_mark_eV": -5.2, "upper_mark_eV": -0.5}}, "shares_within_0.3_eV_of_the_valence_band_top_percent": {"S 3p": 61, "Ag 4d": 31, "Nb 4d": 1, "the rest": 6}, "shares_within_0.3_eV_of_the_conduction_band_bottom_percent": {"S 3p": 17, "Ag 4d": 10, "Nb 4d": 9, "the rest": 64}, "shares_of_the_highest_filled_state_percent": {"S 3p": 60, "Ag 4d": 30, "the rest": 9}, "shares_of_the_lowest_empty_state_percent": {"S 3p": 14, "Ag 4d": 12, "Nb 4d": 4, "the rest": 71}}, "structure": {"cell": {"a": 7.598, "b": 7.315, "c": 13.208, "beta": 125.82}, "sites": [["Ag", "2a", 0, 0.0079, 0], ["Ag", "2a", 0.1468, 0.417, 0.7854], ["Ag", "2a", 0.3162, 0.4511, 0.6336], ["Ag", "2a", 0.4024, 0.16, 0.2181], ["Ag", "2a", 0.416, 0.0613, 0.9904], ["Ag", "2a", 0.6742, 0.1464, 0.7293], ["Ag", "2a", 0.7911, 0.3722, 0.9389], ["Nb", "2a", 0.6815, 0.2569, 0.5015], ["S", "2a", 0.1736, 0.2915, -0.0099], ["S", "2a", 0.3077, 0.2479, 0.3751], ["S", "2a", 0.4223, 0.2085, 0.782], ["S", "2a", 0.808, 0.2722, 0.3776], ["S", "2a", 0.765, 0.4846, 0.118], ["S", "2a", 0.8312, 0.0017, 0.6318]], "relaxed_in": "r²SCAN", "starting_structure": "a calculated one from the Materials Project"}, "ground_state": {"method": "r²SCAN", "program": "our DFT code", "energy_above_hull_meV_per_atom": 29, "magnetic_order": "none"}, "notes_on_the_results": {"notes": ["Part of Nb 4d lies far down, among the s bands, which pull its lower mark down to −8.9 eV, and can pull its centre too, which comes out at −3.44 eV, so neither is given as a value.", "The rest of the states lies in shells that aren't named, such as most elements' outer s, or in no orbital, as between the atoms. At the conduction-band bottom it is so large that the named shells are a poor description. Most metals' empty p shells aren't projected on, so their neighbours' counts and shares take in part of that weight.", "The remaining notes are on the crystal's structure and ground state.", "The crystal's relaxation moved far from the starting structure."]}, "run_times": {"this_property": ["Our DFT code, r²SCAN single point with density of states (28 atoms, 48 k-points, 384-point k-mesh for the density of states): 3.9 min on 16 vCPUs (AMD EPYC)."]}}